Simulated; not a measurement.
{"formula": "Sr2Pd3O8", "space_group": "R-3m", "property": "electronic permittivity and Born charges", "method": {"name": "HSE06 perturbation theory, with the ions held, on the structure from r²SCAN", "program": "dft", "known_error": "In our tests of HSE06 on 19 crystals without moments, the electronic permittivity was typically 2% from the measured one, and at worst 35% too low."}, "notes": ["The indices and the reflectance, at normal incidence, hold well below the gap and above the vibrations, and the polarisability is by Clausius and Mossotti's relation. A single permittivity is a mean over directions, and the single index and the reflectance follow from the mean electronic permittivity. The principal indices are listed lowest first, and the birefringence is their spread.", "Tensors have x along a and y in the plane of a and b, and a Born tensor is that of the atom at its site's listed position, with a row for each direction of the field. An element's sites are numbered in the structure's order.", "The structure's stability wasn't tested in HSE06."], "caution": "Some of these results are doubtful; see the notes after them.", "structure": {"cell": {"a": 6.221, "c": 16.266}, "sites": [["Sr", "6c", 0, 0, 0.3543], ["Pd", "9d", 0.5, 0, 0.5], ["O", "6c", 0, 0, 0.1065], ["O", "18h", 0.1481, 0.8519, 0.2323]], "relaxed_in": "r²SCAN", "starting_structure": "a calculated one, made by putting other elements into a structure from the Materials Project or the Crystallography Open Database and relaxing it with the learned potential PET-OMat"}, "values": {"electronic_permittivity": 5.63, "refractive_index": 2.37, "principal_refractive_indices": [1.899, 2.577, 2.577], "birefringence": 0.678, "reflectance_below_the_gap": 0.166, "electronic_polarisability_Å3_per_formula_unit": 26.3, "electronic_permittivity_tensor": [[6.64, 0, 0], [0, 6.64, 0], [0, 0, 3.61]], "born_charges_e": [{"site": "Sr", "mean": 2.64, "tensor": [[2.11, 0, 0], [0, 2.11, 0], [0, 0, 3.71]]}, {"site": "Pd", "mean": 3.61, "tensor": [[3.04, 0, 0], [0, 6.69, 1.41], [0, 0.83, 1.12]]}, {"site": "O1", "mean": -2.06, "tensor": [[-2.86, 0, 0], [0, -2.86, 0], [0, 0, -0.48]]}, {"site": "O2", "mean": -2.0, "tensor": [[-1.65, -0.92, -0.38], [-0.92, -2.71, 0.22], [-0.44, 0.25, -1.64]]}]}, "ground_state": {"method": "r²SCAN", "program": "dft", "energy_above_hull_meV_per_atom": 20, "magnetic_order": "none"}, "notes_on_the_results": {"notes": ["Where the gap without exact exchange is narrow or closed, as it is here, HSE06's electronic permittivity can be far off.", "The remaining notes are on the crystal's structure and ground state.", "The crystal lies 20 meV per atom above another structure of this formula, one from Alexandria in space group C2/m.", "In our tests on compounds of Rh, Ir, Pd, Pt or Au with oxygen or a halogen, so narrow a gap in r²SCAN was typically 45 to 65% narrower than HSE06's, which may itself be too wide."]}, "run_times": {"this_property": ["HSE06 single point (13 atoms, 4×4×4 k-mesh): 16 s on 16 vCPUs (AMD EPYC).", "HSE06 DFPT permittivity and Born charges with their ground state (13 atoms, 4×4×4 k-mesh, further k-points of its own for the field's response): 61 s on 32 vCPUs (AMD EPYC).", "Together these used 37 vCPU-minutes."]}}